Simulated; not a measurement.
{"material": "Hf0.5Zr0.5O2 with Al on 9.38% of the cation sites and V on 9.38% of the cation sites, stress-free", "series": ["Hf0.5Zr0.5O2 with n Al on cation sites and n V on cation sites, in a cell of 32 formula units, stress-free: the number n changes", "Fluorite oxides with 3 Al on cation sites and 3 V on cation sites, in a cell of 32 formula units, stress-free: the host changes", "Hf0.5Zr0.5O2 with 3 X on cation sites and 3 V on cation sites, in a cell of 32 formula units, stress-free: the element X changes"], "method": "Plane-wave PAW DFT in our DFT code, with static nuclei, in a neutral periodic cell of 32 formula units, Hf13Zr13Al3V3O64. Structures were searched with the learned potential PET-MAD, which also proposed the steps, and relaxed on r²SCAN+rVV10's forces at the k-point (¼, ¼, ¼). Values in r²SCAN, PBEsol and LDA are each relaxed again in that functional, on its own lattice, and HSE06's are single points on the r²SCAN+rVV10 structures. Energies, gaps and charges are taken on four k-points that include Γ, after a search for lower electronic states, which also tries spin in the main method, and in the others if the gap is narrow. A gap is between the last filled and the first empty level there, a defect's included. The smooth cutoff is centred at 570 eV, or 510 eV in HSE06. The cell's edges are free and its angles held. The polar phase's long axis is a, its polar and spacer layers alternate along b, and its polar axis is c. Space groups are those of the pure oxides. The starting state was tested for a plateau by relaxing its atoms further, towards 0.001 eV/Å, and then its cell if they moved, and any fall of over 0.5 meV per formula unit was kept. The reversed states and any minimum on a route weren't tested so. The cations are in one fixed quasi-random arrangement. Coordinations are Hoppe's effective ones, with their weighted bond lengths. The dopants' and vacancies' sites aren't searched again in the reversed state, so it can differ in energy.", "known_errors": ["The checks against measurements give mean differences, for r²SCAN+rVV10 unless another method is named. Our marks were set beforehand. A value's is in brackets, and changes between compositions or stresses have to be within 50% of their size, with 80% going the right way.", "The polarisation by the tetragonal route, against spontaneous ones inferred from Y-doped HfO2 films: 12% off on 3 values (mark 20%). This met our marks.", "That polarisation, against √3 times the remanent one of (111) HfO2 films with Ce, Y or Zr: 2.1 times as large on 5 values (mark 20%); the changes are 46% off; 2 of 2 go the right way. This missed our marks. A remanent value counts only the part of a film that is polar and switches.", "The steepest slope of a uniform reversal's energy against its polarisation, on the route where it's least, against the coercive fields along c of (111) HfO2 films with Ce, Y or Zr: 7.7 times as large on 5 values (mark 50%). This missed our marks. Films switch by nuclei and moving walls.", "Barriers have no measured values. Other dopants weren't checked, nor the effects of vacancies or strain.", "VASP's r²SCAN+rVV10 differs by 4% on 22 barriers (of 74 meV per formula unit on average).", "In undoped crystals, on 24 barriers (of 106 meV per formula unit on average), the differences from the RPA are 5% for r²SCAN+rVV10, 7% for r²SCAN, 5% for PBEsol, 9% for LDA and 12% for HSE06.", "The free path is searched twice, the second time harder, and the lower sound one is kept. ", "Our DFT code warns that the Berry phases' mesh is coarse, but 2×2×4 k-points changed 15 polarisations by 0.3% at most.", "Another quasi-random arrangement of the dopants changed 48 uniform barriers by 11% on average, and 37 meV per formula unit at most."], "doubts": ["Some of these results are doubtful; see the notes after them."], "starting_state": {"r²SCAN+rVV10": {"a_b_c_A": [5.284, 4.974, 5.025], "volume_per_cation_site_A3": 33.02, "by_element": {"Al": {"coordination": 4.9, "bond_A": 1.909, "bader_charge_e": 2.59}, "Hf": {"coordination": 6.2, "bond_A": 2.106, "bader_charge_e": 2.73}, "Zr": {"coordination": 6.4, "bond_A": 2.125, "bader_charge_e": 2.69}, "V": {"coordination": 4.5, "bond_A": 1.813, "bader_charge_e": 2.36}, "O": {"coordination": 2.9, "bond_A": 2.047, "bader_charge_e": -1.33}}, "mean_anion_shifts_from_fluorite_A": {"tetragonal_along_a": 0.415, "polar_along_c": 0.183, "antipolar_along_c": 0.271}}, "gap_eV": {"r²SCAN+rVV10": 2.06, "HSE06": 3.2}}, "uniform_reversal": {"by the tetragonal structure": {"motion": "The threefold oxygens go back through their fluorite sites, and the same layers end polar.", "no_band_to_a_reversed_state": "In r²SCAN+rVV10 the reversed state relaxed to a structure nearer to the tetragonal phase. It ended 0.38 Å rms from the pure tetragonal phase, with 4 atoms over 0.7 Å from its sites, and 25% of the way to the monoclinic phase."}, "with the layers changing roles": {"motion": "The spacer layers turn polar as the polar ones turn into spacers. Halfway is the Pbcn structure, or the tetragonal one where the antipolar shift vanishes.", "no_band_to_a_reversed_state": "In r²SCAN+rVV10 the reversed state distorted past our own limits for counting it as that phase, or changed its variant. It ended 0.27 Å rms from the pure polar phase, with 4 atoms over 0.7 Å from its sites, and 29% of the way to the Pbcn phase."}, "across the cation planes": {"motion": "The threefold oxygens go on through a plane of cations, by the Pbcm structure. That moves charge the opposite way to the other two routes.", "no_band_to_a_reversed_state": "In r²SCAN+rVV10 the reversed state relaxed to a structure nearer to the tetragonal phase. It ended 0.39 Å rms from the pure tetragonal phase, with 4 atoms over 0.7 Å from its sites, and 38% of the way to the Pbcn phase."}}, "notes_on_the_results": {"doubts": ["In r²SCAN, the polar phase relaxed to a structure nearer to the Pbcn phase. It ended 0.14 Å rms from the pure Pbcn phase, with 0 atoms over 0.7 Å from its sites, and 1% of the way to the monoclinic phase."]}, "run_times": ["tighter r²SCAN+rVV10 relaxations of the phases in our DFT code, 9 runs (96 atoms): 66 to 103 s each on 8 vCPUs (AMD EPYC 9755).", "one route's r²SCAN+rVV10 relaxations and elastic bands in our DFT code, with starts and steps from PET-MAD, 3 runs (96 atoms): 284 to 776 s each on 8 vCPUs (AMD EPYC 9755).", "r²SCAN+rVV10 single points in our DFT code, with a search for lower electronic states and Bader charges (96 atoms): 1,076 s on 8 vCPUs (AMD EPYC 9755).", "the phases, bands and saddle relaxed again in r²SCAN, in our DFT code, with steps from PET-MAD (96 atoms): 506 s on 8 vCPUs (AMD EPYC 9755).", "tighter r²SCAN relaxations of the phases in our DFT code (96 atoms): 230 s on 8 vCPUs (AMD EPYC 9755).", "r²SCAN single points in our DFT code, with a search for lower electronic states (96 atoms): 366 s on 8 vCPUs (AMD EPYC 9755).", "the phases, bands and saddle relaxed again in PBEsol, in our DFT code, with steps from PET-MAD (96 atoms): 191 s on 8 vCPUs (AMD EPYC 9755).", "tighter PBEsol relaxations of the phases in our DFT code (96 atoms): 210 s on 8 vCPUs (AMD EPYC 9755).", "PBEsol single points in our DFT code, with a search for lower electronic states (96 atoms): 84 s on 8 vCPUs (AMD EPYC 9755).", "the phases, bands and saddle relaxed again in LDA, in our DFT code, with steps from PET-MAD (96 atoms): 263 s on 8 vCPUs (AMD EPYC 9755).", "tighter LDA relaxations of the phases in our DFT code (96 atoms): 174 s on 8 vCPUs (AMD EPYC 9755).", "LDA single points in our DFT code, with a search for lower electronic states (96 atoms): 95 s on 8 vCPUs (AMD EPYC 9755).", "HSE06 single points in our DFT code, with a search for lower electronic states (96 atoms): 37 s on one H100."]}